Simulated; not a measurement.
{"formula": "FrVO(PO4)", "space_group": "P2_12_12_1", "property": "magnetic ground state among collinear orders", "method": {"name": "r²SCAN+U (U = 1 eV on V)", "program": "dft", "known_error": "On oxides and halides with a U in our tests, it told rightly whether a magnet has a net moment or is an antiferromagnet in 158 of 184, missed measured ordered moments by 0.3 μB on average, and gave an order to 10 of 11 that really have none."}, "notes": ["The moments are spins alone, and a site's is that within a sphere whose radius is about 0.4 of its atom's shortest bond.", "A label such as O2 counts that element's sites, in the structure's order.", "The values with spin–orbit coupling rest on a further run, with no atom moved and the spins started along c. All the others leave it out.", "Nearly all the compounds of Fr from which the hull is built are copies of like elements' compounds, so a missing competing phase is likelier than usual.", "A U can give moments to a compound with one d electron that really has none, as it does the metal SrVO₃, and VO₂, whose ions really pair."], "caution": "Some of these results are doubtful; see the notes after them.", "structure": {"cell": {"a": 7.556, "b": 7.768, "c": 9.785}, "sites": [["Fr", "4a", 0.1337, 0.1347, 0.332], ["V", "4a", 0.1124, 0.5716, 0.5435], ["P", "4a", 0.1574, 0.3689, 0.8499], ["O", "4a", 0.0094, 0.7578, 0.6546], ["O", "4a", 0.044, 0.9593, 0.0215], ["O", "4a", 0.1572, 0.5045, 0.9673], ["O", "4a", 0.177, 0.737, 0.3948], ["O", "4a", 0.1878, 0.4546, 0.7119]], "relaxed_in": "r²SCAN+U (U = 1 eV on V)", "starting_structure": "a guess, made by putting other elements into another crystal's structure, with its cell estimated from like compounds, by learned potentials and a fit to DFT's volumes"}, "values": {"magnetic_order": "ferromagnetic", "kind_of_order_is_decided_in_this_method": false, "net_moment_μB_per_formula_unit": 1.0, "magnetisation_T": 0.081, "site_moments_μB": {"V": 0.71, "O2": -0.1}, "with_spin_orbit": {"sizes_of_spin_moments_μB": {"V": 0.71}, "net_spin_moment_μB_per_formula_unit": 1.0}, "without_it_on_the_same_k_points": {"sizes_of_spin_moments_μB": {"V": 0.71}, "net_spin_moment_μB_per_formula_unit": 1.0}, "list_of_orders": [{"order": "spins opposed in all of the V–V pairs at 4.76 Å, none at 5.43 Å and all at 5.86 Å", "energy_meV_per_magnetic_atom": 0.0}, {"order": "spins opposed in half of the V–V pairs at 4.76 Å, none at 5.43 Å and half at 5.86 Å", "energy_meV_per_magnetic_atom": 0.0}, {"order": "parallel spins", "energy_meV_per_magnetic_atom": 0}, {"order": "spins opposed in half of the V–V pairs at 4.76 Å, half at 5.43 Å and all at 5.86 Å", "energy_meV_per_magnetic_atom": 0.3}]}, "ground_state": {"method": "r²SCAN+U", "program": "dft", "energy_above_hull_meV_per_atom": 0}, "notes_on_the_results": {"notes": ["By their coarse meshes of k-points, the list's energies can be several meV off.", "The lowest orders that were compared lie within 1 meV per magnetic atom of each other, so in this method the crystal would order only below about 10 K, if at all, unless other pairs of spins couple more strongly.", "The magnetic order is undecided, since the lowest states are too close to rank with confidence. One of them has opposed spins and no net moment, and the values are for another.", "This is the lowest state found from 12 collinear starts. The list's distances and energies, per V, are from rougher runs with fewer k-points, on the structure relaxed from parallel spins. With the full k-points, and relaxed only where that promised a gain, the best other state lies within 0.1 meV per V of it. The gap depends on the order: in r²SCAN+U and on the same k-points, another state, with opposed spins and no net moment, has a gap that is 0.08 eV wider. In the rougher runs, an opposed order at +0.5 meV per V has a gap in r²SCAN+U that is 0.13 eV wider than parallel spins'. The list leaves out further states, from +0.3 up.", "The electrons with a U may settle in several states, and this is the lowest that a search found in this cell."]}}